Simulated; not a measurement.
{"step": "Ni(tmeda)* → Ni(CH3N(CH3)CH2CHN(CH3)CH3)* + H*", "abbreviations": {"tmeda": "tetramethylethylenediamine, C6H16N2"}, "face": "NiAl(100)", "about": "Part of a network of reactions for the thermal atomic layer deposition of NiAl on itself. The slab was cut from the crystal at rev-vdW-DF2's lattice (a = 2.881 Å), and is 8.6 Å thick, with its lowest 57% of atoms held and Al outermost. In rev-vdW-DF2 its surface energy is 26% above that of the lowest face that was tried, (110), at chemical potentials midway between those of the film's equilibria with its two neighbouring solids. In rev-vdW-DF2's tests of this slab with Cl, CO and an adatom, a finer k-mesh than the energies' moved an energy of adsorption by up to 0.02 eV (1.4%), a wider cell (where the site was the same) by 0.007 eV (0.4%), and more held layers by 0.03 eV (1.9%), where the percentages are of those energies' mean size.", "method": "Plane-wave PAW DFT in our DFT code. rev-vdW-DF2 made the structures and vibrations, from starts that learned potentials proposed, and r²SCAN+rVV10, optB88-vdW and RPBE are single points on those structures. optB88-vdW is close kin to rev-vdW-DF2, so their agreement shows little, and RPBE has no dispersion, so it binds large fragments too weakly. A star marks what is adsorbed. Each fragment is alone in its cell on a clean face, where a film that grows is crowded and rough. Energies are electronic, with no zero-point energy unless they say so. The slab is Al48Ni36, with its lowest 48 atoms held, in a cell of 1.00 nm² by 27.5 Å, with a dipole correction. Its k-mesh is 2×2 shifted for structures and 3×3 shifted for energies, which are extrapolated from a Gaussian smearing of 0.2 eV. Each energy had a search for lower electronic states. rev-vdW-DF2's also tested for a magnet, and the other methods have spin only where it found one. Wavenumbers are with the slab held still, so by the reduced mass the stretch of a bond to one of its atoms is too low, by up to about half where that atom is much the lighter. Reactants and products are each at their lowest found, and apart, from runs that aren't among those timed here. Atoms count as bonded within 1.22 times the sum of their covalent radii plus 0.1 Å, and hollows of different stacking aren't told apart.", "search": "The learned potential PET-MAD began 18 scans and 40 guesses with the bonds half made, and refined the lowest, which it also tried at 24 other places. Another learned potential climbed from 32 copies of the lowest tops. DFT tried 2 of the lowest paths, and a lower one may exist. Moves between sites and conformers are taken to be faster than the step. One calculator jumped between all these structures, which is the likely cause of any warning on its trajectory's energy.", "known_errors": ["Against 15 barriers of small molecules on Ru, Rh, Ir and NiAl, derived from measurements (three are those of functionals that match molecular beams, one of them RPBE), the mean absolute error was 0.41 eV (46% of the mean size) in rev-vdW-DF2, 0.50 (55%) in r²SCAN+rVV10, 0.35 (39%) in optB88-vdW and 0.16 (18%) in RPBE. On average rev-vdW-DF2 put the 7 from the gas 0.56 eV (77%) too low, the 5 splittings on the surface 0.29 eV (31%) too low and the 3 recombinations 0.28 eV (22%) too high. In rev-vdW-DF2, 29 differences between them of over 0.2 eV (0.87 on average) were 58% off, and 86% had the right sign. So rev-vdW-DF2 missed our pass mark (0.2 eV and 25%, with differences under 50% off and 85% right in sign). RPBE met it. Trends between faces are barely tested. No measured case had a halogen, a precursor or a large ligand, or was on Mo or a silicide.", "In all 26 whole reactions that were checked against tabulated enthalpies (of metal halides, carbonyls and RuO₄), all four methods put the way from the gaseous precursor to the film too far uphill, by a mean 1.6 to 1.9 eV a molecule (47% to 57% of the mean size). Their spread doesn't show this error, and how it's shared among the steps is unknown.", "A random 162 steps were searched again on PET-MAD alone, about three times as hard and from another seed. In rev-vdW-DF2 its top was over 0.1 eV lower (about 14% of a typical barrier) in 24, and that much higher in 11. Only 10 of the lower ones were converged saddles that lead to the products, and those were at most 0.5 eV lower.", "As a test of the program alone, VASP made r²SCAN+rVV10 single points on the same structures for 1099 steps of smaller fragments without spin. Its barriers differed from our DFT code's by a mean 0.004 eV (0.6% of their mean size), and by at most 0.03."], "outcome": "The top is a saddle that was converged on DFT's forces, with a negative curvature along its mode. DFT relaxations from its two sides gave the structures before and after it. Those could stop at 0.05 eV/Å, so either may be a shelf and no true minimum.", "top_above_the_reactants_eV": {"rev-vdW-DF2": 1.1, "r²SCAN+rVV10": 1.08, "optB88-vdW": 1.19, "RPBE": 1.09, "range": "0.11 eV, 10% of their mean size (0.11 eV without RPBE)"}, "reaction_energy_eV": {"rev-vdW-DF2": -0.44, "r²SCAN+rVV10": -0.51, "optB88-vdW": -0.49, "RPBE": -0.3, "range": "0.21 eV, 48% of their mean size (0.07 eV without RPBE)", "signs": "agree"}, "rates": {"about": "By transition-state theory, at kT/h over the highest in free energy of the top and the two sides, with no tunnelling, diffusion or count of equivalent paths. Where two fragments meet, a constant is per site, and is to be multiplied by both coverages. The adsorbate's atoms vibrate harmonically on a rigid slab, with imaginary modes and those under 50 cm⁻¹ raised to that, which understates the entropy of what is loosely bound.", "°C": [200, 300, 400], "forward": {"rev-vdW-DF2_zero_point_change_to_the_top_eV": -0.18, "rev-vdW-DF2_prefactor_over_the_top_at_300_°C_per_s": "1.7e+13", "log10_rate_constant_per_s": {"rev-vdW-DF2": [3.3, 5.1, 6.4], "r²SCAN+rVV10": [3.6, 5.3, 6.6], "optB88-vdW": [2.4, 4.4, 5.8], "RPBE": [3.5, 5.3, 6.6], "range": [1.2, 0.9, 0.8], "range_without_RPBE": [1.2, 0.9, 0.8]}}, "backward": {"rev-vdW-DF2_zero_point_change_to_the_top_eV": -0.03, "rev-vdW-DF2_prefactor_over_the_top_at_300_°C_per_s": "2.0e+13", "log10_rate_constant_per_s": {"rev-vdW-DF2": [-2.9, 0.0, 2.0], "r²SCAN+rVV10": [-3.4, -0.4, 1.7], "optB88-vdW": [-4.3, -1.2, 1.0], "RPBE": [-1.2, 1.4, 3.2], "range": [3.1, 2.6, 2.2], "range_without_RPBE": [1.4, 1.2, 1.0]}}}, "in_rev-vdW-DF2": {"apart": {"Ni(tmeda)*": "Ni to 4 Al and 1 Ni; N to 1 Al", "Ni(CH3N(CH3)CH2CHN(CH3)CH3)*": "Ni to 4 Al and 1 Ni; N to 1 Al; C to 1 Al", "H*": "H to 1 Al"}, "along_the_path": {"before": {"eV_against_the_top_on_the_structures_mesh": -1.14, "parting_C11–H13_Å": 1.1, "bonded": "Ni to 4 Al and 1 Ni; N to 1 Al"}, "top": {"eV_against_the_top_on_the_structures_mesh": 0.0, "parting_C11–H13_Å": 1.5, "bonded": "Ni to 4 Al and 1 Ni; H to 1 Al; N to 1 Al"}, "after": {"eV_against_the_top_on_the_structures_mesh": -1.43, "parting_C11–H13_Å": 2.81, "bonded": "Ni to 4 Al and 1 Ni; C to 1 Al; H to 1 Al; N to 1 Al"}}, "at_the_top": {"bonds_to_the_slab_Å": {"Ni1–Al(s)": [2.37, 2.41, 2.46, 2.47], "Ni1–Ni(s)": [2.75], "H13–Al(s)": [2.0], "N17–Al(s)": [2.33]}, "own_bonds_Å": {"Ni1–N6": 2.03, "C2–N6": 1.47, "N6–C7": 1.47, "Ni1–C11": 2.08, "N6–C11": 1.46, "Ni1–H13": 1.59, "C11–C14": 1.53, "C14–N17": 1.5, "N17–C18": 1.48, "N17–C22": 1.49}, "bader_charge_e": -1.63, "bader_charges_e": {"Ni1": -1.23, "C2": 0.32, "N6": -0.97, "C7": 0.31, "C11": 0.2, "C14": 0.28, "N17": -1.05, "C18": 0.27, "C22": 0.27}, "work_function_eV": {"clean": 4.22, "with_it": 2.51}, "d_band_centre_of_the_bonded_atoms_when_clean_eV": -1.98, "largest_move_of_a_slab_atom_Å": 0.23, "wavenumbers_cm-1": "981i 56 67 82 124 132 141 154 166 193 207 217 255 261 281 303 317 332 341 387 432 436 450 487 506 653 793 832 922 962 995 1002 1025 1057 1078 1084 1122 1139 1144 1163 1207 1216 1250 1271 1328 1366 1382 1389 1403 1411 1414 1420 1421 1428 1438 1438 1444 1447 1450 1625 2809 2864 2881 2882 2889 2935 2953 2964 2967 2989 2997 2998 3005 3023 3043", "structure_Å": "Ni1 0.00 0.00 1.31; C2 0.33 -0.65 4.21; H3 -0.47 -1.34 3.92; H4 1.29 -1.19 4.18; H5 0.15 -0.27 5.24; N6 0.40 0.46 3.24; C7 1.49 1.38 3.55; H8 1.34 1.88 4.53; H9 1.60 2.14 2.76; H10 2.43 0.81 3.58; C11 -0.91 1.01 2.89; H12 -1.67 0.53 3.51; H13 -1.51 0.26 1.74; C14 -1.07 2.53 2.96; H15 -1.00 2.82 4.03; H16 -0.26 3.05 2.42; N17 -2.36 3.10 2.45; C18 -3.52 2.35 3.00; H19 -4.45 2.87 2.71; H20 -3.46 2.31 4.11; H21 -3.55 1.34 2.59; C22 -2.43 4.49 2.98; H23 -3.33 4.98 2.59; H24 -1.55 5.06 2.65; H25 -2.46 4.47 4.09; Ni(s) 0.09 -0.19 -1.43; Al(s) -0.15 1.87 -0.13; Al(s) -1.91 -0.62 -0.02; Al(s) 0.48 -2.12 0.14; Al(s) 2.07 0.27 0.01; Al(s) -2.60 3.34 0.15"}}, "run_times": ["a search for a fragment's poses with the learned potential PET-MAD (109 atoms): 1,053 s on 16 vCPUs (Intel Xeon).", "a search for a step's saddles with the learned potential PET-MAD (109 atoms): 1,598 s on 16 vCPUs (Intel Xeon).", "rev-vdW-DF2 search for a saddle and its ends in our DFT code, with the learned potential PET-MAD choosing the steps (109 atoms): 830 s on 16 vCPUs (Intel Xeon).", "rev-vdW-DF2 relaxation of a slab in our DFT code (84 atoms): 53 s on 16 vCPUs (Intel Xeon).", "rev-vdW-DF2 single point on a slab in our DFT code, with a search for lower electronic states, 3 runs (84 to 109 atoms): 37 to 499 s each on 16 vCPUs (AMD EPYC, Intel Xeon).", "r²SCAN+rVV10 single point on a slab in our DFT code, with a search for lower electronic states, 2 runs (84 to 109 atoms): 130 to 218 s each on 16 vCPUs (AMD EPYC, Intel Xeon).", "optB88-vdW single point on a slab in our DFT code, with a search for lower electronic states, 2 runs (84 to 109 atoms): 73 to 159 s each on 16 vCPUs (Intel Xeon).", "RPBE single point on a slab in our DFT code, with a search for lower electronic states, 2 runs (84 to 109 atoms): 44 to 45 s each on 16 vCPUs (AMD EPYC, Intel Xeon).", "searches for saddles and their ends with a learned potential, and not DFT (109 atoms): 31 s on one shared H100.", "rev-vdW-DF2 force constants of an adsorbate by finite differences in our DFT code, 5 runs (109 atoms): 308 to 1,129 s each on 16 vCPUs (AMD EPYC, Intel Xeon)."]}